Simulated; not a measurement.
{"formula": "BaMo(PO4)2", "space_group": "P-1", "property": "magnetic ground state among collinear orders", "method": {"name": "r²SCAN+U (U = 2.7 eV on Mo)", "program": "dft", "known_error": "On oxides and halides with a U in our tests, it told rightly whether a magnet has a net moment or is an antiferromagnet in 158 of 184, missed measured ordered moments by 0.3 μB on average, and gave an order to 10 of 11 that really have none. Its competing phases and elements may have used one too. Put on one zero, their energies agreed within 0.13 meV per atom in nine of ten, but about one magnetic run in fifty ended in another state."}, "notes": ["The moments are spins alone, and a site's is that within a sphere whose radius is about 0.4 of its atom's shortest bond. That holds only a third to three quarters of a 4d or 5d ion's spin.", "The gap in r²SCAN+U may be too narrow, but a U on Mo or W can also open a gap in a crystal that is really a metal.", "With a U, an order of the d orbitals can distort a crystal far more than it really does."], "caution": "Some of these results are doubtful; see the notes after them.", "structure": {"cell": {"a": 4.881, "b": 4.901, "c": 7.862, "alpha": 85.58, "beta": 86.2, "gamma": 65.49}, "sites": [["Ba", "1a", 0, 0, 0], ["Mo", "1b", 0, 0, 0.5], ["P", "2i", 0.3691, 0.3729, 0.2896], ["O", "2i", 0.2295, 0.2437, 0.4383], ["O", "2i", 0.2504, 0.714, 0.3097], ["O", "2i", 0.2833, 0.7744, 0.6886], ["O", "2i", 0.3079, 0.3168, 0.1127]], "relaxed_in": "r²SCAN+U (U = 2.7 eV on Mo)", "starting_structure": "a measured one from the Crystallography Open Database"}, "values": {"magnetic_order": "antiferromagnetic", "kind_of_order_is_decided_in_this_method": true, "net_moment_μB_per_formula_unit": 0.0, "site_moments_μB": {"Mo": [1.11, -1.11]}, "list_of_orders": [{"order": "the ground state's order (spins opposed in half of the Mo–Mo pairs at 4.88 Å and all at 7.85 Å)", "energy_meV_per_magnetic_atom": -6.9}, {"order": "spins opposed in half of the Mo–Mo pairs at 4.88 Å and none at 7.85 Å", "energy_meV_per_magnetic_atom": -6.8}, {"order": "spins opposed in all of the Mo–Mo pairs at 4.88 Å and all at 7.85 Å", "energy_meV_per_magnetic_atom": -0.6}, {"order": "spins opposed in all of the Mo–Mo pairs at 4.88 Å and none at 7.85 Å", "energy_meV_per_magnetic_atom": -0.5}, {"order": "parallel spins", "energy_meV_per_magnetic_atom": 0}]}, "measured": ["The measured magnetic order is antiferromagnetic, in a stripe pattern within the planes, at 1.5 K, by neutron diffraction, on a powder (Hembacher et al., arXiv:1806.09314, 2018).", "The measured ordered moment of its Mo atoms is 1.42 μB, with a calculated covalent form factor, at 1.5 K, by neutron diffraction, on a powder (Hembacher et al., arXiv:1806.09314, 2018).", "A real order can be non-collinear, or repeat over a longer distance than any of the few arrangements that are calculated.", "An ordered moment that is measured by neutrons includes the orbital part, and in an antiferromagnet is lowered by zero-point fluctuations of the spins, while a calculated one is the spin within a sphere."], "ground_state": {"method": "r²SCAN+U", "program": "dft", "energy_above_hull_meV_per_atom": 0}, "notes_on_the_results": {"notes": ["By their coarse meshes of k-points, the list's energies can be several meV off.", "The crystal's relaxation began in space group C2/m with 12 atoms in the primitive cell, and didn't keep that symmetry.", "Spins are opposed in all of the Mo–Mo pairs at 4.88 Å and in none at 4.90 Å. The spins form alternating (101) layers, 3.9 Å apart.", "This is the lowest state found from seven collinear starts. The list's distances and energies, per Mo, are from rougher runs with fewer k-points, on the structure to which parallel spins first relaxed. With the two compared states relaxed and with the full k-points, this state lies 4.2 meV per Mo below parallel spins. The list leaves out further states, from −0.1 up.", "Parallel spins gain 18.5 meV per Mo by a distortion that changes the crystal's symmetry, to which an opposed order led, and the comparison allows for that.", "The electrons with a U may settle in several states, and this is the lowest that a search found in this cell. The orbitals with a U have less symmetry than the starting structure, and the atoms were free to follow."]}}